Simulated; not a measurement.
{"formula": "LaV3O9", "space_group": "P2_1/m", "property": "point defect", "of": {"defect": "interstitial V"}, "method": {"name": "r²SCAN supercell at one k-point, searched from several starting structures in PBEsol, corrected for its size, and set against HSE06's band edges", "program": "VASP 6.6.1, with our DFT code for the band edges and the permittivity, and pydefect 0.10.1 for the correction", "known_error": "This sort of defect wasn't checked systematically, but donors' levels deeper than 0.1 eV were 0.4 eV from measured ones on average, and anion vacancies' 0.6 eV; formation energies were 0.5 eV off for Schottky and Frenkel pairs, nearly all in halides, and a like calculation of neutral oxygen vacancies was 0.8 eV off."}, "notes": ["Charges from +5 to −1 were calculated, in a supercell of 78 atoms whose images lie 9.5 Å apart. There, at one mean-value k-point, away from Γ, VASP relaxed 36 defect structures with PBEsol, and then, with r²SCAN, the best at each charge that the defect held. A relaxation stops, often at its first step in the second functional, once it is predicted to gain under 4 meV more in the first or 8 meV in the second, and that gain is counted. One that runs out of steps may have up to 50 meV left. The size correction (after Kumagai and Oba) uses a static permittivity of 10 to 20 by axis.", "The remaining notes are on the crystal's structure and ground state.", "In our tests on thirteen oxides of pentavalent V, the gap in r²SCAN was from 13% narrower than the measured one to 30% wider, and more often wider."], "caution": "Some of these results are doubtful; see the notes after them.", "values": {"host_band_gap_eV": 4.2, "stable_charges": [5, 4, 3, 2, 0], "further_charges_may_be_stable": true, "transition_levels": [{"charges": "+5/+4", "above_valence_band_eV": 1.47, "below_conduction_band_eV": 2.73}, {"charges": "+4/+3", "above_valence_band_eV": 1.85, "below_conduction_band_eV": 2.35}, {"charges": "+3/+2", "above_valence_band_eV": 2.15, "below_conduction_band_eV": 2.05}, {"charges": "+2/0", "above_valence_band_eV": 2.95, "below_conduction_band_eV": 1.25}], "formation_energy_with_fermi_level_at_valence_band_top_eV": {"+5": -8.21, "+4": -6.74, "+3": -4.89, "+2": -2.73, "+1": 0.26, "0": 3.16}, "formation_energy_with_fermi_level_in_mid_gap_eV": 1.42, "growth_for_these_energies": {"favours_the_defect": "most", "chemical_potentials_from_elements_at_0_K_eV": {"V": -5.22}, "in_equilibrium_with": ["the phases into which the crystal would decompose, in its place", "solid LaVO₄ from the Materials Project", "solid V₆O₁₃ from the Materials Project"]}, "opposite_growth": {"chemical_potentials_from_elements_at_0_K_eV": {"V": -5.91}, "in_equilibrium_with": ["the phases into which the crystal would decompose, in its place", "O₂ gas at 1000 K and 1 bar", "solid LaVO₄ from the Materials Project"], "adds_to_formation_energy_eV": 0.69}, "unpaired_electrons": {"+5": 0, "+4": 1, "+3": 2, "+2": 1, "0": 3}, "capture_of_a_carrier": {"charge_before": 2, "captures": "hole", "zero_phonon_line_eV": 2.15, "relaxation_energy_eV": 0.68, "mean_phonon_energy_meV": 78, "huang_rhys_factor": null, "classical_barrier_to_nonradiative_capture_eV": 0.79, "emission_peak_if_radiative_eV": 1.47, "emission_width_at_300_K_eV": 0.57}}, "structure": {"cell": {"a": 4.974, "b": 9.489, "c": 7.44, "beta": 100.25}, "sites": [["La", "2e", 0.0784, 0.25, 0.0009], ["V", "2e", 0.7358, 0.25, 0.3487], ["V", "4f", 0.4441, 0.5725, 0.3011], ["O", "2e", 0.0654, 0.25, 0.3532], ["O", "2e", 0.6141, 0.25, 0.125], ["O", "2e", 0.7165, 0.25, 0.723], ["O", "4f", 0.2227, 0.0089, 0.1442], ["O", "4f", 0.2817, 0.1096, 0.7815], ["O", "4f", 0.3883, 0.5926, 0.5598]], "relaxed_in": "r²SCAN", "starting_structure": "a calculated one from the Materials Project"}, "ground_state": {"method": "r²SCAN", "program": "our DFT code", "energy_above_hull_meV_per_atom": 14, "magnetic_order": "none"}, "notes_on_the_results": {"notes": ["Aligned by the mean electrostatic potential, HSE06's valence-band top lies 0.69 eV below r²SCAN's, and its conduction-band bottom 0.62 eV above r²SCAN's, whose gap is 2.89 eV with the supercell's settings. Unless it is said below, a deep level stays put while those edges move, so its depth changes by that edge's shift.", "The level (+2/0) takes more than one electron at once, but there the charge +1 lies 0.05 eV higher, so near that a negative U isn't shown.", "At a charge of +3, with two unpaired electrons and 76% of the atoms' spin on two V, it has 4 O at 1.67 to 1.90 Å, and one O atom has moved 1.0 Å towards it. At a charge of +2, with one unpaired electron and 80% of the atoms' spin on one V, it has 5 O at 1.72 to 1.96 Å. At a charge of +4, with one unpaired electron and 63% of the atoms' spin on two V, it has 4 O at 1.64 to 1.89 Å, and one V atom has moved 1.1 Å away from it. At a charge of +5, it has 4 O at 1.63 to 1.87 Å, and one V atom has moved 1.1 Å away from it. At a charge of 0, with three unpaired electrons and 88% of the atoms' spin on four V, it has 5 O at 1.86 to 2.06 Å.", "These energies put the crystal 14 meV per atom above its competing phases of other formulas, which is within the functional's error, so it is taken as level with them, which narrows the chemical potentials' range or fixes them. From its element at 0 K, whatever else that would form, it costs 5.22 eV less.", "At a charge of +2 the defect can capture a hole from the valence-band top, which frees 2.15 eV. The atoms then move, by 9.1 amu^½ Å in mass-weighted distance, and give 0.68 eV to phonons, so the emission peaks at 1.47 eV. Of that relaxation, 0.40 eV is the correction for the cell's size, mostly for the ions' polarisation beyond it. The motion and its forces are only those within the cell. By the forces that set off that motion, the phonons' mean energy is 78 meV, and so the Huang–Rhys factor is 8.8. That makes the band 0.54 eV wide at half its height in the cold, and 0.57 eV at 300 K. The two states' parabolas cross 0.79 eV up, which is the classical barrier to capture without light. Any error in HSE06's gap passes into these energies. Stiff modes rule the phonons' mean energy, and far softer ones the atoms' motion, so that Huang–Rhys factor can't be trusted. This isn't the light of a transition within V's own d or f shells, which wasn't calculated. The hole is taken from its band's edge, though by this method it first traps itself in this crystal, by 0.57 eV, which would lower the zero-phonon line by as much. In our tests in GaN, this method's emission peaks were 0.15 to 0.9 eV too low.", "Where V has a partly filled d or f shell, its levels are less sure, since r²SCAN misplaces such a shell. At a charge of +5 the correction for the cell's size is 2.9 eV. It takes the charge as a point, and hasn't been tested here at so high a charge, so what rests on that state is less sure than usual.", "With the Fermi level at the valence-band top, the formation energy is 8.91 eV at a charge of −1. By these runs that charge is never stable, and in a larger cell the defect may not keep it.", "O₂ is taken as no richer than at 1000 K and 1 bar, and all else is at 0 K. With the Fermi level less than 1.68 eV above the valence-band top its energy is below zero, so it would form until it had pushed the Fermi level back.", "The size correction reaches 2.9 eV, so the energy at a charge of +5 and +4 is less sure. Only its likeliest places were calculated, so a lower one may have been missed. Only the nearest neighbours are listed, so longer bonds may be left out. In such a compound of V, HSE06's gap may be too wide as well as too narrow, and the levels' depths err with it. The edges' error also passes into the formation energies of charged states, and of those with a shallow or localised carrier."]}, "run_times": {"this_property": ["Our DFT code, r²SCAN single point (26 atoms, 24 k-points): 10 s on 4 vCPUs (AMD EPYC).", "Our DFT code, HSE06 single point with band energies (26 atoms, 24 k-points, bands at 3 k-points): 2.2 min on 16 vCPUs (AMD EPYC).", "Our DFT code, r²SCAN single point with band energies (26 atoms, 63 k-points, bands at 4 k-points): 9 s on 16 vCPUs (AMD EPYC).", "Our DFT code, r²SCAN DFPT Γ-point phonons, permittivity and Born charges with their ground state (26 atoms, 48 k-points, further k-points of its own for the field's response): 98 s on 16 vCPUs (AMD EPYC).", "pydefect, finite-size charge corrections, 44 runs: 1 to 4 s each on 4 vCPUs (AMD EPYC), summing to 1.7 min.", "Its runs, timed or not, include those on the perfect crystal, and any on an element, but not those behind its hull of competing phases."]}}